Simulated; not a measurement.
{"formula": "Pb2Br3Cl", "space_group": "C2/m", "property": "effective masses", "method": {"name": "r²SCAN+rVV10 without spin–orbit coupling or phonons, as the bare bands' conductivity masses, averaged over each edge's carriers at 300 K", "program": "The DFT code and BoltzTraP2 26.3.1"}, "notes": ["A carrier's mass is the harmonic mean over directions.", "The distance to the next band is the least at one k-point, among the states within 0.1 eV of the edge.", "Spin–orbit coupling on its heavy atoms can change the masses markedly.", "Coordinates of k are in the reciprocal axes of the conventional cell.", "The remaining notes are on the crystal's structure and ground state.", "Without spin–orbit coupling, the gap in r²SCAN+rVV10 of a halide of Tl or Pb is typically about 10% too narrow.", "With spin–orbit coupling a gap in r²SCAN+rVV10 is usually too narrow, so it needn't be nearer the real one than the gap without."], "caution": "Some of these results are doubtful; see the notes after them.", "values": {"electron_mass_mₑ": 0.76, "electron_masses_by_direction_mₑ": {"at 11° from [10−1]": 0.6, "along b": 0.62, "at 13° from [101]": 1.6}, "electron_density_of_states_mass_mₑ": 1.1, "effective_density_of_conduction_states_at_300_K_per_cm3": 2.8e+19, "conduction_bottom_at": "near k = (0.85, 0, −0.54)", "distance_to_the_next_conduction_band_eV": 0.18, "hole_mass_mₑ": 3.5, "hole_masses_by_direction_mₑ": {"at 12° from c": 2.6, "along b": 3.0, "at 12° from the normal to the bc plane": 7.2}, "hole_density_of_states_mass_mₑ": 8.3, "effective_density_of_valence_states_at_300_K_per_cm3": 6e+20, "valence_top_at": "zone-boundary point k = (1, 0, 0)", "distance_to_the_next_valence_band_eV": 0.0}, "structure": {"cell": {"a": 17.175, "b": 4.468, "c": 11.674, "beta": 116.66}, "sites": [["Pb", "4i", 0.117, 0, 0.4244], ["Pb", "4i", 0.3613, 0, 0.1616], ["Br", "4i", 0.1559, 0, 0.0203], ["Br", "4i", 0.2768, 0, 0.3835], ["Br", "4i", 0.4464, 0, 0.7746], ["Cl", "4i", 0.0738, 0, 0.6553]], "relaxed_in": "r²SCAN+rVV10", "starting_structure": "a calculated one from the Open Quantum Materials Database"}, "ground_state": {"method": "r²SCAN+rVV10", "program": "dft", "energy_above_hull_meV_per_atom": 38, "magnetic_order": "none"}, "notes_on_the_results": {"on_the_method": {"known_error": "We have no test on bands as narrow as its holes', whose masses depend strongly on the functional, and whose real carriers often hop as small polarons."}}, "run_times": {"this_property": ["r²SCAN+rVV10 single point with band energies, 5 runs (12 atoms, 30 k-points): from 10 s (bands at 43 k-points) to 28 s (bands at 320 k-points) on 16 vCPUs, summing to 86 s.", "r²SCAN+rVV10 single point with band energies (12 atoms, 30 k-points, bands at 1 k-point): 10 s on 4 vCPUs (Intel Xeon).", "BoltzTraP2, band interpolation and Boltzmann transport (12 atoms, 6 bands, 532 irreducible k-points): 4 s on 4 vCPUs (AMD EPYC).", "Together these used 24 vCPU-minutes."]}}